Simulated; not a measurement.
{"formula": "Ba2PdH4", "space_group": "Pnma", "property": "phonon spectrum", "method": {"name": "harmonic phonons by finite displacements in r²SCAN", "program": "The DFT code for the forces and phonopy 4.13 for the interpolation, with our own scripts for the force constants and sums", "known_error": "In our tests of r²SCAN on insulators without moments, the highest optical frequency at Γ, without any longitudinal shift, was typically 1.3% from the measured one (91 crystals) and the entropy at 298 K 1.2% (62), with nine in ten within about 6 and 4%, but one soft polar mode was 30% too low."}, "notes": ["The force constants are from frozen waves at 8 distinct wavevectors, on a superlattice that is at least 11 Å across.", "The LO–TO splitting is from Born charges and ε∞ found by perturbation theory with r²SCAN.", "The sums over the modes are given whether or not the crystal survives to each temperature, and leave out anharmonicity and thermal expansion.", "An instability between the calculated wavevectors could be missed, as could a weak one to a uniform strain.", "The Debye temperature is that of a Debye spectrum with the same mean frequency, and can lie far from the usual one, which rests on the sound waves.", "The dispersion's lines are in the reciprocal axes of the conventional cell, and run from Γ up to the wave that doubles the primitive cell. A point with * is interpolated, which is least sure for the lowest branches, and can make a real mode imaginary. At ζ = 0 the longitudinal modes have their shift for that direction.", "Wavevectors q are in the reciprocal axes of the conventional cell.", "The remaining notes are on the crystal's structure and ground state.", "The gap in r²SCAN is typically 20 to 30% too narrow, by our tests."], "structure": {"cell": {"a": 8.052, "b": 5.775, "c": 10.183}, "sites": [["Ba", "4c", 0.0131, 0.25, 0.1668], ["Ba", "4c", 0.3539, 0.25, 0.9034], ["Pd", "4c", 0.259, 0.25, 0.5804], ["H", "4c", 0.1715, 0.25, 0.4196], ["H", "4c", 0.4764, 0.25, 0.6112], ["H", "8d", 0.1787, 0.5048, 0.6561]], "relaxed_in": "r²SCAN", "starting_structure": "a calculated one from the Materials Project"}, "values": {"has_imaginary_modes": false, "highest_frequency_cm-1": 1343, "optical_frequencies_at_gamma_cm-1": [49, 55, 56, 63, 66, 66, 68, 69, 69, 74, 78, 81, 82, 82, 86, 86, 86, 90, 94, 94, 95, 96, 96, 97, 98, 99, 106, 106, 110, 112, 112, 119, 119, 374, 375, 381, 393, 402, 409, 422, 434, 452, 470, 480, 485, 486, 488, 494, 499, 501, 504, 508, 523, 524, 537, 538, 540, 544, 549, 553, 555, 563, 567, 594, 603, 1207, 1210, 1211, 1214, 1225, 1244, 1245, 1246, 1247, 1249, 1252, 1254, 1321, 1328, 1332, 1343], "frequencies_at_zone_boundary_cm-1": {"q = (0, 0, 1/2)": [30, 30, 33, 33, 56, 56, 62, 62, 68, 68, 71, 71, 78, 78, 79, 79, 81, 81, 82, 82, 89, 89, 94, 94, 98, 98, 103, 103, 108, 108, 110, 110, 112, 112, 120, 120, 384, 384, 392, 392, 400, 400, 437, 437, 476, 476, 477, 477, 483, 483, 500, 500, 504, 504, 523, 523, 540, 540, 545, 545, 545, 545, 557, 557, 563, 563, 601, 601, 1210, 1210, 1215, 1215, 1233, 1233, 1245, 1245, 1248, 1248, 1263, 1263, 1326, 1326, 1337, 1337], "q = (1/2, 0, 0)": [37, 37, 40, 40, 53, 53, 65, 65, 66, 66, 70, 70, 71, 71, 76, 76, 82, 82, 91, 91, 91, 91, 93, 93, 99, 99, 104, 104, 105, 105, 106, 106, 111, 111, 118, 118, 378, 378, 398, 398, 400, 400, 449, 449, 468, 468, 483, 483, 488, 488, 494, 494, 514, 514, 515, 515, 518, 518, 533, 533, 547, 547, 559, 559, 592, 592, 600, 600, 1209, 1209, 1217, 1217, 1239, 1239, 1245, 1245, 1248, 1248, 1254, 1254, 1330, 1330, 1340, 1340], "q = (1/2, 0, 1/2)": [45, 45, 48, 48, 51, 51, 52, 52, 63, 63, 72, 72, 79, 79, 82, 82, 83, 83, 84, 84, 88, 88, 94, 94, 99, 99, 103, 103, 103, 103, 105, 105, 112, 112, 119, 119, 386, 386, 393, 393, 422, 422, 428, 428, 471, 471, 484, 484, 490, 490, 494, 494, 514, 514, 514, 514, 516, 516, 536, 536, 548, 548, 559, 559, 593, 593, 600, 600, 1209, 1209, 1216, 1216, 1237, 1237, 1246, 1246, 1248, 1248, 1259, 1259, 1329, 1329, 1339, 1339], "q = (1/2, 1/2, 0)": [51, 51, 51, 51, 61, 61, 61, 61, 68, 68, 68, 68, 73, 73, 73, 73, 89, 89, 89, 89, 93, 93, 93, 93, 98, 98, 98, 98, 108, 108, 108, 108, 119, 119, 119, 119, 404, 404, 404, 404, 418, 418, 418, 418, 467, 467, 467, 467, 507, 507, 507, 507, 512, 512, 512, 512, 552, 552, 552, 552, 582, 582, 582, 582, 622, 622, 622, 622, 1210, 1210, 1210, 1210, 1224, 1224, 1224, 1224, 1289, 1289, 1289, 1289, 1320, 1320, 1320, 1320], "q = (0, 1/2, 1/2)": [51, 51, 52, 52, 58, 58, 59, 59, 66, 66, 70, 70, 75, 75, 79, 79, 84, 84, 86, 86, 92, 92, 93, 93, 95, 95, 105, 105, 107, 107, 108, 108, 115, 115, 122, 122, 384, 384, 406, 406, 417, 417, 419, 419, 464, 464, 464, 464, 497, 497, 510, 510, 513, 513, 531, 531, 541, 541, 562, 562, 571, 571, 586, 586, 620, 620, 624, 624, 1212, 1212, 1212, 1212, 1218, 1218, 1231, 1231, 1285, 1285, 1293, 1293, 1311, 1311, 1319, 1319], "q = (1/2, 1/2, 1/2)": [52, 52, 52, 52, 60, 60, 60, 60, 66, 66, 66, 66, 75, 75, 75, 75, 86, 86, 86, 86, 94, 94, 94, 94, 102, 102, 102, 102, 108, 108, 108, 108, 116, 116, 116, 116, 402, 402, 402, 402, 422, 422, 422, 422, 466, 466, 466, 466, 509, 509, 509, 509, 512, 512, 512, 512, 552, 552, 552, 552, 581, 581, 581, 581, 622, 622, 622, 622, 1209, 1209, 1209, 1209, 1224, 1224, 1224, 1224, 1289, 1289, 1289, 1289, 1320, 1320, 1320, 1320], "q = (0, 1/2, 0)": [53, 53, 53, 53, 55, 55, 58, 58, 64, 64, 70, 70, 76, 76, 79, 79, 84, 84, 84, 84, 89, 89, 96, 96, 99, 99, 101, 101, 108, 108, 113, 113, 116, 116, 118, 118, 386, 386, 408, 408, 412, 412, 415, 415, 463, 463, 469, 469, 496, 496, 504, 504, 515, 515, 533, 533, 549, 549, 558, 558, 570, 570, 586, 586, 621, 621, 622, 622, 1208, 1208, 1215, 1215, 1221, 1221, 1227, 1227, 1285, 1285, 1293, 1293, 1311, 1311, 1318, 1318]}, "dispersion_cm-1": {"(ζ, 0, 0)": {"ζ = 0": [0, 0, 0, 49, 55, 56, 63, 66, 66, 68, 69, 69, 74, 78, 81, 82, 82, 86, 86, 86, 90, 94, 94, 95, 96, 96, 97, 98, 103, 106, 109, 112, 113, 119, 119, 119, 374, 375, 381, 393, 402, 409, 434, 452, 464, 470, 480, 485, 486, 494, 499, 501, 503, 504, 508, 523, 524, 537, 538, 544, 549, 551, 553, 555, 567, 594, 598, 603, 1207, 1210, 1211, 1225, 1232, 1244, 1245, 1246, 1247, 1249, 1254, 1256, 1322, 1328, 1332, 1343], "ζ = 1/4*": [20, 21, 35, 50, 51, 55, 60, 63, 65, 67, 70, 71, 72, 74, 76, 82, 83, 88, 88, 88, 91, 92, 94, 95, 97, 98, 99, 101, 102, 104, 109, 111, 111, 115, 118, 120, 375, 380, 383, 396, 402, 408, 438, 458, 460, 474, 478, 482, 488, 490, 499, 500, 506, 507, 510, 520, 521, 526, 534, 544, 545, 548, 555, 565, 574, 595, 600, 602, 1207, 1211, 1213, 1220, 1238, 1242, 1244, 1246, 1248, 1249, 1253, 1255, 1325, 1332, 1333, 1343], "ζ = 1/2": [37, 37, 40, 40, 53, 53, 65, 65, 66, 66, 70, 70, 71, 71, 76, 76, 82, 82, 91, 91, 91, 91, 93, 93, 99, 99, 104, 104, 105, 105, 106, 106, 111, 111, 118, 118, 378, 378, 398, 398, 400, 400, 449, 449, 468, 468, 483, 483, 488, 488, 494, 494, 514, 514, 515, 515, 518, 518, 533, 533, 547, 547, 559, 559, 592, 592, 600, 600, 1209, 1209, 1217, 1217, 1239, 1239, 1245, 1245, 1248, 1248, 1254, 1254, 1330, 1330, 1340, 1340]}, "(0, ζ, 0)": {"ζ = 0": [0, 0, 0, 49, 55, 56, 63, 66, 66, 68, 69, 69, 74, 78, 81, 82, 82, 86, 86, 86, 92, 94, 94, 96, 96, 97, 98, 99, 106, 106, 109, 112, 113, 117, 119, 119, 375, 377, 381, 393, 402, 409, 422, 434, 452, 470, 480, 485, 486, 488, 498, 499, 504, 508, 521, 523, 524, 537, 538, 540, 549, 553, 555, 563, 567, 594, 603, 611, 1207, 1210, 1211, 1214, 1225, 1244, 1245, 1247, 1249, 1252, 1254, 1273, 1321, 1328, 1332, 1343], "ζ = 1/4*": [30, 30, 50, 53, 55, 57, 57, 60, 67, 68, 69, 72, 75, 77, 78, 80, 81, 84, 85, 85, 87, 94, 95, 96, 98, 99, 102, 102, 108, 110, 111, 111, 112, 116, 118, 119, 377, 392, 393, 394, 407, 411, 421, 425, 453, 473, 475, 476, 484, 490, 500, 508, 515, 515, 517, 536, 540, 541, 545, 552, 557, 557, 584, 587, 590, 596, 601, 619, 1207, 1210, 1212, 1215, 1222, 1229, 1230, 1234, 1269, 1273, 1276, 1282, 1317, 1322, 1326, 1332], "ζ = 1/2": [53, 53, 53, 53, 55, 55, 58, 58, 64, 64, 70, 70, 76, 76, 79, 79, 84, 84, 84, 84, 89, 89, 96, 96, 99, 99, 101, 101, 108, 108, 113, 113, 116, 116, 118, 118, 386, 386, 408, 408, 412, 412, 415, 415, 463, 463, 469, 469, 496, 496, 504, 504, 515, 515, 533, 533, 549, 549, 558, 558, 570, 570, 586, 586, 621, 621, 622, 622, 1208, 1208, 1215, 1215, 1221, 1221, 1227, 1227, 1285, 1285, 1293, 1293, 1311, 1311, 1318, 1318]}, "(0, 0, ζ)": {"ζ = 0": [0, 0, 0, 49, 55, 56, 63, 66, 66, 68, 69, 69, 74, 78, 82, 82, 82, 86, 86, 86, 90, 94, 94, 95, 96, 97, 98, 99, 106, 106, 106, 112, 113, 117, 119, 120, 374, 375, 381, 393, 402, 422, 434, 436, 470, 471, 480, 485, 486, 488, 494, 501, 504, 508, 523, 524, 537, 538, 540, 544, 549, 553, 554, 555, 563, 567, 594, 603, 1207, 1211, 1214, 1214, 1225, 1244, 1245, 1246, 1247, 1249, 1252, 1271, 1321, 1328, 1333, 1343], "ζ = 1/4*": [16, 17, 30, 43, 47, 58, 64, 66, 69, 69, 70, 73, 75, 76, 77, 80, 82, 83, 84, 87, 89, 91, 92, 94, 97, 98, 101, 102, 105, 107, 109, 111, 113, 115, 119, 120, 377, 383, 384, 390, 399, 415, 436, 437, 472, 473, 481, 482, 483, 486, 496, 502, 503, 507, 523, 523, 536, 540, 544, 544, 547, 549, 555, 558, 561, 566, 597, 603, 1208, 1211, 1214, 1215, 1227, 1240, 1244, 1246, 1248, 1249, 1256, 1269, 1323, 1329, 1333, 1341], "ζ = 1/2": [30, 30, 33, 33, 56, 56, 62, 62, 68, 68, 71, 71, 78, 78, 79, 79, 81, 81, 82, 82, 89, 89, 94, 94, 98, 98, 103, 103, 108, 108, 110, 110, 112, 112, 120, 120, 384, 384, 392, 392, 400, 400, 437, 437, 476, 476, 477, 477, 483, 483, 500, 500, 504, 504, 523, 523, 540, 540, 545, 545, 545, 545, 557, 557, 563, 563, 601, 601, 1210, 1210, 1215, 1215, 1233, 1233, 1245, 1245, 1248, 1248, 1263, 1263, 1326, 1326, 1337, 1337]}}, "density_of_states": {"bin_width_cm-1": 100, "percent_of_modes": [31, 12, 0, 4, 13, 18, 3, 0, 0, 0, 0, 0, 14, 5]}, "mean_frequency_cm-1": 467, "mean_frequency_by_element_cm-1": {"Ba": 83, "Pd": 92, "H": 752}, "debye_temperature_of_the_mean_frequency_K": 895, "widest_gap_cm-1": 583, "branch_groups": [{"branches": 36, "range_cm-1": [0, 122], "kinetic_energy_percent": {"Ba": 66, "Pd": 33}}, {"branches": 32, "range_cm-1": [374, 624], "kinetic_energy_percent": {"H": 100}}, {"branches": 12, "range_cm-1": [1207, 1293], "kinetic_energy_percent": {"H": 99}}, {"branches": 4, "range_cm-1": [1311, 1343], "kinetic_energy_percent": {"H": 100}}], "zero_point_energy_meV_per_atom": 86.8, "vibrational_free_energy_meV_per_atom": {"50 K": 86, "100 K": 82, "200 K": 68, "298 K": 46, "600 K": -53, "1000 K": -235}, "vibrational_entropy_J_per_K_mol_atoms": {"50 K": 4.2, "100 K": 10.0, "200 K": 18.2, "298 K": 24.3, "600 K": 37.8, "1000 K": 49.3}, "isochoric_heat_capacity_J_per_K_mol_atoms": {"50 K": 6.8, "100 K": 9.9, "200 K": 14.0, "298 K": 16.9, "600 K": 21.4, "1000 K": 23.4}, "isochoric_specific_heat_at_298_K_J_per_g_K": 0.307, "mean_on_site_force_constant_N_per_m": {"Ba": 65, "Pd": 99, "H": 41}, "rms_displacement_along_one_axis_at_298_K_Å": {"Ba": 0.108, "Pd": 0.112, "H": 0.195}, "rms_displacement_along_one_axis_at_0_K_Å": {"Ba": 0.041, "Pd": 0.045, "H": 0.167}, "rms_displacement_by_axis_at_298_K_Å": {"Ba": {"a": 0.108, "b": 0.108, "c": 0.108}, "Pd": {"a": 0.113, "b": 0.111, "c": 0.113}, "H": {"a": 0.195, "b": 0.186, "c": 0.203}}}, "ground_state": {"method": "r²SCAN", "program": "dft", "energy_above_hull_meV_per_atom": 0, "magnetic_order": "none"}, "notes_on_the_results": {"notes": ["The optical frequencies at Γ are without the shift of the longitudinal modes, which takes none above the highest.", "The zone's boundary is listed only where a wave doubles the cell. The softest mode there has 71% of its kinetic energy on Ba and 28% on Pd, and moves the atoms mostly along a."]}, "run_times": {"this_property": ["r²SCAN single point (28 atoms, 64 k-points): 43 s on 4 vCPUs (AMD EPYC).", "r²SCAN single point, 109 runs: from 18 s (28 atoms, 64 k-points) to 47 s (56 atoms, 32 k-points) on 16 vCPUs (AMD EPYC), summing to 58 min.", "r²SCAN DFPT permittivity and Born charges with their ground state (28 atoms, 36 k-points, further k-points of its own for the field's response): 35 s on 16 vCPUs (AMD EPYC).", "phonopy, phonon spectrum and thermal properties from given force constants (28 atoms): 5 s on 4 vCPUs (AMD EPYC).", "phonopy, phonon density of states from given force constants (28 atoms): 2 s on 4 vCPUs (AMD EPYC).", "phonopy, phonon dispersion from given force constants (28 atoms): 2 s on 4 vCPUs (AMD EPYC).", "Together these used 16 vCPU-hours."]}}